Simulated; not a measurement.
{"formula": "LaCuSiN", "space_group": "P4/nmm", "property": "Bader charges", "method": {"name": "r²SCAN, with Bader's analysis of the density", "program": "our DFT code", "known_error": "In our tests on over 100 crystals, our DFT code's and VASP's mean charges of an element differed by 0.01 e in the median, and by about 0.3 e at most, in perchlorates, where our DFT code's match a calculation with all the electrons."}, "notes": ["A Bader charge is not an oxidation state: in a salt it's usually smaller, and in an alloy it also counts how the atoms share the space.", "Our own script averages the atoms' charges, and gives any maximum of the density on a bond between two like atoms of a non-metal or metalloid to those atoms.", "Electrons between the atoms, as in an electride, count as an atom's unless the density has a maximum there."], "structure": {"origin_choice": 2, "cell": {"a": 3.878, "c": 8.399}, "sites": [["La", "2c", 0.25, 0.25, 0.3397], ["Cu", "2a", 0.75, 0.25, 0], ["Si", "2c", 0.25, 0.25, 0.8423], ["N", "2c", 0.25, 0.25, 0.6325]], "relaxed_in": "r²SCAN", "starting_structure": "a calculated one from the Alexandria database"}, "values": {"mean_charges_e": {"La": 1.75, "Cu": -0.33, "Si": 0.64, "N": -2.06}, "mean_basin_volumes_Å3": {"La": 19.9, "Cu": 14.2, "Si": 12.9, "N": 16.1}}, "ground_state": {"method": "r²SCAN", "program": "our DFT code", "energy_above_hull_meV_per_atom": 1, "magnetic_order": "none"}, "run_times": {"this_property": ["Our DFT code, r²SCAN single point with Bader charges (8 atoms, 648 k-points): 23 s on 4 vCPUs (Intel Xeon)."]}}